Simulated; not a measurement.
{"title": "H₂O(g) → OH* + H*, at two bonded surface atoms (bare In and bare N) on InN(10-10)", "sort": "dissociative adsorption", "process": "epitaxy on InN from the vapour, or its doping, pretreatment or contamination", "equation": "H₂O(g) → OH* + H*", "surface": "InN(10-10): the unreconstructed m-plane. It is clean. The site is two bonded surface atoms (In and N), which are bare. In the equation, * marks a group on the surface.", "molecules": ["water"], "series": [{"series": "dissociative adsorption, as the crystal changes (reaction: H₂O(g) → OH* + H*; face: (10-10); cover of the other sites: none; site: two bonded surface atoms)", "what_changes": "the crystal", "here": "InN, at two bonded surface atoms (bare In and bare N)"}, {"series": "dissociative adsorption, as the reaction changes (crystal: InN; face: (10-10); cover of the other sites: none; at two bonded surface atoms (bare In and bare N))", "what_changes": "the reaction", "here": "H₂O(g) → OH* + H*"}, {"series": "dissociative adsorption, as the face changes (reaction: H₂O(g) → OH* + H*; crystal: InN; cover of the other sites: none)", "what_changes": "the face", "here": "(10-10), at two bonded surface atoms (bare In and bare N)"}, {"series": "dissociative adsorption, as the site changes (reaction: H₂O(g) → OH* + H*; crystal: InN; face: (10-10); cover of the other sites: none)", "what_changes": "the site", "here": "at two bonded surface atoms (bare In and bare N)"}], "method": {"slab": "The slab has 6 atomic layers, and was built at the bulk's r²SCAN+rVV10 lattice constants. Its lowest two layers are held, as is the underside's ending of H. The top's reconstruction and cover were chosen, and weren't tested against others. For this record DFT relaxed all but the 48 held atoms of the slab's 112 (In₄₈N₄₈H₁₆), in a periodic cell of 14.15 by 11.41 Å at 90° (1.61 nm²) that is 25 Å high.", "dft": "Plane-wave PAW DFT in our DFT code, with a cutoff of 540 eV (around which the plane waves fade out), a 2×2 mesh of k-points shifted from Γ by 0.5 and 0.5 of a step, Gaussian smearing of 0.02 eV and a dipole correction. Each gas is one molecule in a box, at the same cutoff. Structures were converged on r²SCAN+rVV10's own forces, to 0.03 eV/Å unless a doubt says otherwise, by our optimiser, in which a learned potential only chooses the next point. Each energy is then a single point with a search for lower electronic states, magnetic ones included. The values in HSE06-D3(BJ), rev-vdW-DF2 and RPBE are such single points on r²SCAN+rVV10's structures, and not those methods' own minima or saddles. RPBE has no dispersion term, so can put a state that dispersion binds, as it does a large adsorbed molecule, far too high.", "search": "Paths were searched with the potential PET-MAD (PET-MAD-S 1.6, learned from r²SCAN without spin), with D3(BJ) added. From 2 choices of reacting atoms it relaxed 101 poses with the bonds half made, tried to climb from 13 of them to saddles, and drove the bonds from 10 other starts, and found 12 paths, repeats included. The choices were of these sorts: OH goes to the In atom and H to the N atom; OH goes to the N atom and H to the In atom. One of the lowest paths was then tried in DFT. A lower path, or another reaction altogether, may exist. Any barrier between the gas and the path's start wasn't searched for in DFT.", "zero_point_terms": "They are harmonic, from the vibrations of 9 atoms at and around the reacting bonds, with all the others held. Each is for r²SCAN+rVV10's own states, and needn't suit a method whose value is between others."}, "known_errors": ["This sort of step missed our check against measurements. Against 3 measured activation energies of hydrides' and HCl's sticking on Si(001) and Ge(001), with zero-point terms added and the lowest of our mechanisms for each, r²SCAN+rVV10 was off by 0.33 eV on average (98% of their mean size), and too low in each. On the same structures the error was 0.26 eV (77%) in HSE06-D3(BJ), 0.21 eV (62%) in rev-vdW-DF2, 0.19 eV (57%) in RPBE. An apparent activation energy of sticking is only a rough measure of the saddle's energy from the gas.", "In 94 random steps of this kind, a second search with two to four times the tries found a path more than 0.1 eV lower, or one with no barrier, in 6, where barriers averaged 1.0 eV. Six slower ones hadn't ended, and neither search can find a mechanism that wasn't among its routes.", "On our structures, mostly of non-metals, VASP's single points repeated 133 of r²SCAN+rVV10's barriers to 0.008 eV on average (1% of their mean size), and 159 reaction energies to 0.012 eV (1%). A finer k-mesh moved such values by under 0.01 eV on average (under 1%), and by 0.17 eV at most.", "Energies are electronic ones, extrapolated to no smearing, with no zero-point, thermal or entropy terms and no spin–orbit coupling. They hold for this slab and coverage, and the slab's size wasn't varied for this case."], "reacting_bonds": {"site_and_mechanism": "OH goes to the In atom and H to the N atom", "bonds_to_form": ["O113–In2", "H114–N6"], "bonds_to_break": ["O113–H114"]}, "outcome": "No barrier was found along this path. DFT followed it downhill to the reacted state. It starts 0.36 eV below the reactants apart, with the gas's nearest atom 2.4 Å from one of the surface's. That took a rough scan of the bonds' lengths out of a shallow minimum, which rose by no more than 0.02 eV. The gas can also stay whole, as the adsorbed complex, and the barrier from that is unknown.", "values": [{"quantity": "barrier from the path's start to its end", "definition": "No saddle was found, in r²SCAN+rVV10. The other methods didn't test that.", "eV": {"r²SCAN+rVV10": 0.0}}, {"quantity": "adsorption energy", "definition": "The energy of the adsorbed complex less that of the reactants apart. It's negative where the gas binds, before it reacts. Only places near the reacting sites were searched.", "eV": {"r²SCAN+rVV10": -0.87, "HSE06-D3(BJ)": -0.82, "rev-vdW-DF2": -0.72, "RPBE": -0.4}, "agreement": "The slab's 3 methods with dispersion agree on the sign, and span 0.15 eV, or 17% of r²SCAN+rVV10's value. RPBE, without dispersion, has the same sign as r²SCAN+rVV10.", "zero_point_term_to_add_eV": {"r²SCAN+rVV10": 0.07}}, {"quantity": "reaction energy", "definition": "The energy of the path's end less that of the reactants apart. It's negative where the step releases energy. The product is the minimum in which this path ends, and may not be the lowest.", "eV": {"r²SCAN+rVV10": -2.28, "HSE06-D3(BJ)": -2.28, "rev-vdW-DF2": -2.03, "RPBE": -1.76}, "agreement": "The slab's 3 methods with dispersion agree on the sign, and span 0.25 eV, or 11% of r²SCAN+rVV10's value. RPBE, without dispersion, has the same sign as r²SCAN+rVV10.", "zero_point_term_to_add_eV": {"r²SCAN+rVV10": 0.09}}, {"quantity": "reaction energy to the lowest product found", "definition": "The same equation's energy, to the lowest product of a separate search over sites and conformers, which a learned potential proposed and DFT relaxed. No path to that product was calculated. This case's series take this value. Its route or site, before it relaxed: OH goes to the In atom and H to the N atom. In it In2 is bonded to N22, N23, N6 and O113; N6 is bonded to H114, In27, In2 and In26; O113 is bonded to H115, In2 and In1; H114 is bonded to N6. It's the lower of the two in r²SCAN+rVV10, but in HSE06-D3(BJ) the product of the plain reaction energy lies lower.", "eV": {"r²SCAN+rVV10": -2.39, "HSE06-D3(BJ)": -2.25, "rev-vdW-DF2": -2.13, "RPBE": -1.79}, "agreement": "The slab's 3 methods with dispersion agree on the sign, and span 0.26 eV, or 11% of r²SCAN+rVV10's value. RPBE, without dispersion, has the same sign as r²SCAN+rVV10."}], "states": {"about": "All of these are r²SCAN+rVV10's, unless a key names another method. An atom's number is its place in the cell, and a bonded neighbour is any atom within about 1.3 times the sum of the covalent radii, which at a saddle can be a mere contact. Energies count from the surface before the step, with any arriving gas far away. Stiff vibrations are the harmonic ones above 1300 cm⁻¹, of the atoms around the reacting bonds alone. A slab's gap and edges are those of the whole thin slab at its k-points, surface states and underside included, so they aren't the material's own. Those points omit Γ, so they can overstate even the slab's gap, and serve only to compare states. Where a molecule has no bound empty level, its LUMO is a state of its box. The dipole is the whole cell's, and is positive where its positive end is on top.", "in_order": [{"state": "the surface before the step", "is": "a minimum", "bonded_neighbours_Å": {"In2": "N6 2.04, N23 2.12, N22 2.12", "N6": "In2 2.04, In27 2.10, In26 2.11"}, "bader_charges_e": {"In2": 1.42, "N6": -1.45}, "gap_eV": {"r²SCAN+rVV10": 1.18, "HSE06-D3(BJ)": 1.8}, "band_edges_from_the_vacuum_eV": {"r²SCAN+rVV10": {"highest_filled": -5.42, "lowest_empty": -4.24}, "HSE06-D3(BJ)": {"highest_filled": -5.75, "lowest_empty": -3.95}}, "dipole_e_Å": 0.51}, {"state": "the arriving gas", "is": "a molecule of H₂O", "lengths_Å": {"O113–H114": 0.96}, "stiff_vibrations_per_cm": [1642, 3812, 3915], "bonded_neighbours_Å": {"O113": "H114 0.96, H115 0.96", "H114": "O113 0.96"}, "bader_charges_e": {"O113": -1.14, "H114": 0.57}, "homo_lumo_gap_eV": {"r²SCAN+rVV10": 7.22, "HSE06-D3(BJ)": 7.97}}, {"state": "the adsorbed complex", "is": "a minimum off the path, the lowest that was found with the gas whole, which may lie at another site", "energy_eV": -0.87, "lengths_Å": {"O113–H114": 0.96, "O113–In3": 2.31, "H115–In3": 2.32}, "stiff_vibrations_per_cm": [1561, 2844, 3811], "bonded_neighbours_Å": {"In3": "N7 2.09, N24 2.12, N23 2.12, O113 2.31", "O113": "H114 0.96, H115 1.01, In3 2.31", "H114": "O113 0.96", "H115": "O113 1.01"}, "bader_charges_e": {"In3": 1.56, "O113": -1.22, "H114": 0.59, "H115": 0.62, "sum over the atoms from the gas": -0.01}, "gap_eV": {"r²SCAN+rVV10": 1.2, "HSE06-D3(BJ)": 1.82}, "dipole_e_Å": 0.74, "other_bonds_since_the_reactants": "In3–O113 formed"}, {"state": "the path's start", "is": "no minimum, but the point from which DFT's free relaxation began, as the potential's search placed it", "energy_eV": -0.36, "lengths_Å": {"O113–In2": 3.46, "H114–N6": 2.45, "O113–H114": 0.97}}, {"state": "the path's end", "is": "a minimum", "energy_eV": -2.28, "lengths_Å": {"O113–In2": 2.01, "H114–N6": 1.02, "O113–H114": 3.23}, "stiff_vibrations_per_cm": [3430, 3768], "bonded_neighbours_Å": {"In2": "O113 2.01, N23 2.16, N22 2.16, N6 2.17", "N6": "H114 1.02, In27 2.15, In26 2.16, In2 2.17", "O113": "H115 0.97, In2 2.01", "H114": "N6 1.02"}, "bader_charges_e": {"In2": 1.67, "N6": -1.42, "O113": -1.22, "H114": 0.35, "sum over the atoms from the gas": -0.3}, "gap_eV": {"r²SCAN+rVV10": 1.21, "HSE06-D3(BJ)": 1.84}, "dipole_e_Å": 0.26}]}, "structures": {"about": "Positions in Å of the reacting groups and the atoms that hold them, with the vacuum along +z. The slab is periodic in its plane, so two bonded atoms may be printed a cell apart. The minima and saddles are r²SCAN+rVV10's.", "the path's start": "In2 5.31 3.00 14.62; N6 5.31 5.04 14.90; N22 3.55 2.13 13.80; N23 7.07 2.13 13.80; In26 3.55 5.67 13.90; In27 7.07 5.67 13.90; O113 5.46 3.96 17.95; H114 5.44 4.70 17.32; H115 5.56 4.35 18.82", "the path's end": "In2 5.31 2.78 14.85; N6 5.31 4.94 14.77; N22 3.55 2.14 13.76; N23 7.06 2.14 13.77; In26 3.50 5.65 13.83; In27 7.11 5.65 13.83; O113 5.28 2.18 16.77; H114 5.31 5.24 15.74; H115 5.28 1.21 16.78"}, "run_times": ["relaxations with the learned potential PET-MAD and D3(BJ) (112 atoms): 45 s on 8 vCPUs (AMD EPYC).", "search for the step's paths with the learned potential PET-MAD and D3(BJ) (115 atoms): 2,509 s on 16 vCPUs (AMD EPYC).", "r²SCAN+rVV10 relaxation in our DFT code, with the learned potential PET-MAD choosing the steps, 5 runs (112 to 115 atoms): 98 to 541 s each on 16 vCPUs (AMD EPYC, Intel Xeon).", "r²SCAN+rVV10 single point in our DFT code, with a search for lower electronic states, 7 runs (112 to 115 atoms): 184 to 349 s each on 16 vCPUs (AMD EPYC, Intel Xeon).", "r²SCAN+rVV10 relaxation of a molecule in our DFT code, with the learned potential PET-MAD choosing the steps (3 atoms): 17 s on 8 vCPUs (AMD EPYC).", "r²SCAN+rVV10 single point of a molecule in our DFT code, with a search for lower electronic states (3 atoms): 13 s on 8 vCPUs (AMD EPYC).", "r²SCAN+rVV10 search for saddles and their ends in our DFT code, with the learned potential PET-MAD choosing the steps (115 atoms): 749 s on 16 vCPUs (AMD EPYC).", "search for the lowest product with the learned potential PET-MAD and D3(BJ) (115 atoms): 178 s on 16 vCPUs (Intel Xeon).", "rev-vdW-DF2 single point in our DFT code, with a search for lower electronic states, 2 runs (112 to 115 atoms): 159 to 179 s each on 16 vCPUs (AMD EPYC).", "RPBE single point in our DFT code, with a search for lower electronic states, 2 runs (112 to 115 atoms): 97 to 127 s each on 16 vCPUs (AMD EPYC).", "HSE06-D3(BJ) single point in our DFT code, with a search for lower electronic states, 2 runs (112 to 115 atoms): 29 to 30 s each on one H100.", "rev-vdW-DF2 single point of a molecule in our DFT code, with a search for lower electronic states (3 atoms): 9 s on 8 vCPUs (AMD EPYC).", "RPBE single point of a molecule in our DFT code, with a search for lower electronic states (3 atoms): 5 s on 8 vCPUs (AMD EPYC).", "HSE06-D3(BJ) single point of a molecule in our DFT code, with a search for lower electronic states (3 atoms): 10 s on 8 vCPUs (AMD EPYC).", "rev-vdW-DF2 single points on 2 structures in our DFT code, with a search for lower electronic states (115 atoms): 1,144 s on 16 vCPUs (Intel Xeon).", "RPBE single points on 2 structures in our DFT code, with a search for lower electronic states (115 atoms): 514 s on 16 vCPUs (Intel Xeon).", "HSE06-D3(BJ) single points on 2 structures in our DFT code, with a search for lower electronic states (115 atoms): 61 s on one H100.", "r²SCAN+rVV10 force constants by finite differences in our DFT code, 3 runs (112 to 115 atoms): 1,066 to 3,506 s each on 16 vCPUs (Intel Xeon, Intel Xeon 6975P-C).", "r²SCAN+rVV10 force constants by finite differences in our DFT code (3 atoms): 33 s on 8 vCPUs (AMD EPYC)."]}